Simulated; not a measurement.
{"formula": "LaAu2Zn6", "space_group": "P4/mmm", "property": "optical response and colour of a metal", "method": {"name": "r²SCAN", "program": "dft", "known_error": "In our tests on 21 metals, its reflectance near 633 nm missed the measured one by 4 percentage points in the median, but by 19 to 28 in copper, TiN and AuAl₂, and in an earlier test by 38 in VN."}, "notes": ["The spectrum is that of independent particles, without local fields or spin–orbit coupling. The free electrons' damping isn't calculated, but taken as 0.1 eV. The transitions between bands are smeared by 0.1 eV, and their lifetimes, which would smooth peaks and dips, are left out.", "A reflectance is a flat surface's at normal incidence, and the colour is that of its mirror reflection in daylight. They and ε are means over polarisations. The film is free-standing and has that mean ε, and the sunlight is AM1.5G. The sphere is far smaller than the wavelength, and a value for a range is a mean over photon energy. The dip is the lowest clear local minimum from 390 to 750 nm, and its place is only rough.", "r²SCAN puts the filled d bands of Au too high, so any transitions from them begin too low, in a true metal by some tenths of an eV. r²SCAN misplaces the f levels of La, so the transitions from or to them are unreliable.", "The lowest plasmon is taken as the first energy at which ε₁ rises through zero with an ε₂ under 2, or under 5 if that zero is sharp. The strongest peak of energy loss can lie far higher. Over 8 eV ε₁ often grazes zero, so the plasmon can be many eV wide, and another zero could have counted. Its energy hasn't been tested against measurement."], "values": {"unscreened_plasma_energy_of_free_electrons_eV": 6.45, "least_unscreened_plasma_energy_over_polarisations_eV": 4.52, "polarisation_of_plasmon_and_onset": "across c", "lowest_plasmon_eV": 11.63, "interband_onset_eV": null, "reflectance_percent": {"450 nm": 68, "550 nm": 72, "633 nm": 64, "650 nm": 62}, "permittivity_at_633_nm": {"ε1": -5.0, "ε2": 33}, "dip_in_reflectance": {"wavelength_nm": 700, "reflectance_percent": 60}, "interband_ε2": {"0.5 eV": 44, "0.75 eV": 45, "1 eV": 36, "1.25 eV": 30, "1.5 eV": 23, "2 eV": 34, "3 eV": 12, "5 eV": 3.6}, "plasmonic_quality_−ε1/ε2_at_633_nm": 0.15, "colour_CIELAB": {"L*": 87, "a*": -5, "b*": 2, "C*": 5}, "sunlight_absorbed_by_an_opaque_piece_percent": 29, "daylight_through_a_10_nm_film_percent": 14, "width_of_hyperbolic_range_eV": 0.0, "absorption_of_a_small_sphere_in_water_um2_per_um3": {"400 to 700 nm": 12, "700 to 1350 nm": 4.4}, "mean_interband_ε2_from_800_to_2500_nm": 35}, "structure": {"cell": {"a": 4.233, "c": 8.971}, "sites": [["La", "1a", 0, 0, 0], ["Au", "2h", 0.5, 0.5, 0.1523], ["Zn", "1b", 0, 0, 0.5], ["Zn", "1d", 0.5, 0.5, 0.5], ["Zn", "4i", 0, 0.5, 0.3214]], "relaxed_in": "r²SCAN", "starting_structure": "a calculated one from the Alexandria database"}, "ground_state": {"method": "r²SCAN", "program": "dft", "energy_above_hull_meV_per_atom": 67, "magnetic_order": "none"}, "notes_on_the_results": {"notes": ["The free electrons' plasma energy is 6.45 eV (7.2 across c and 4.5 along c). The plasmon is given for light polarised across c, where the crystal conducts best. With the transitions between bands, the lowest plasmon lies at 11.63 eV, where that polarisation's ε₁ rises through zero and ε₂, with the free electrons' part, is 1.2.", "Up to 8 eV, the mean ε₂ of the transitions between bands has a local peak of 34 at 2.0 eV. For light polarised across c, the ε₂ of the transitions between bands is already over 1 at 0.3 eV, the lowest energy that is looked at, so no onset is given. A clear window, in which it stays under 1 just above the plasmon, is looked for only where the plasmon lies under 5 eV.", "At 633 nm, depending on the polarisation, it reflects 62% across c and 68% along c, a contrast of 6 points.", "Between 0.5 and 5 eV, a small sphere of it in water absorbs with its most prominent peak at 1.69 eV, where its cross-section for each volume is 7.7 μm² per μm³ and ε is −4.8 + 21i for the polarisation that absorbs most. By 5 eV that cross-section has risen further, to 135. The sphere's plasmon needs ε₁ near −3.5 and a small ε₂.", "From 0.58 eV to 0.86 eV, ε₁ is negative for one polarisation and positive for another. But to count as hyperbolic it has to be larger in size than ε₂ in both, and no such range is 0.05 eV wide. Within that stretch it comes nearest at 0.68 eV, where ε is −103 + 46i across c and 23 + 72i along c."]}, "run_times": {"this_property": ["r²SCAN single point with independent-particle optics (9 atoms, 384 k-points, 192-point k-mesh for the optics, 123 bands, k·p interpolation between the k-points): 54 s on 4 vCPUs (Intel Xeon)."]}}